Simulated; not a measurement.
{"formula": "Fe3Co2Ga3", "space_group": "R3m", "property": "magnetic moments under pressure", "method": {"name": "r²SCAN, from cells of slightly less and more volume with the shape and atoms relaxed, at 0 K", "program": "dft", "known_error": "In our tests of r²SCAN on three strongly magnetic metals, the net moment's fall with pressure was within 12% of the measured one in two of them, but three times too small in YFe₂, and in 29 crystals whose d ln m/d ln V was 1 or more, another meta-GGA found no magnetic order in half, and typically differed by a factor of two in the rest."}, "notes": ["The remaining notes are on the crystal's structure and ground state.", "r²SCAN puts the magnetic metals Cr, Fe and Co too low in energy beside many of their compounds, so one that has been made can seem unstable, most of all where that element is among its competing phases.", "r²SCAN can give a metal moments that are too large, or that the real one lacks, and can choose the wrong order."], "caution": "Some of these results are doubtful; see the notes after them.", "structure": {"cell": {"a": 4.09, "c": 20.059}, "sites": [["Fe", "3a", 0, 0, 0], ["Fe", "3a", 0, 0, 0.1249], ["Fe", "3a", 0, 0, 0.5022], ["Co", "3a", 0, 0, 0.2528], ["Co", "3a", 0, 0, 0.7484], ["Ga", "3a", 0, 0, 0.3797], ["Ga", "3a", 0, 0, 0.6262], ["Ga", "3a", 0, 0, 0.8717]], "relaxed_in": "r²SCAN", "starting_structure": "a calculated one from the Alexandria database"}, "values": {"log_moment_slope_with_log_volume": 0.87, "hydrostatic_bulk_modulus_GPa": 159}, "ground_state": {"method": "r²SCAN", "program": "dft", "energy_above_hull_meV_per_atom": 120, "magnetic_order": "ferromagnetic"}, "notes_on_the_results": {"notes": ["With 2% less and more volume (steps of 0.02 in ln V), and the shape and atoms relaxed, in the same magnetic order, the pressure changes by +3.29 and −3.07 GPa, which is a bulk modulus of 159 GPa. Each 1% of volume changes a by 0.33% and c by 0.34%.", "The integral of the spin density's size, which is 1.44 μB per atom, changes by −1.88% when squeezed and by +1.60% when stretched, so d ln m/d ln V is 0.87. The net moment changes by −0.173 and +0.138 μB per formula unit.", "Its elastic constants didn't settle whether the structure is mechanically stable, and these results are for it with its symmetry kept."]}, "run_times": {"this_property": ["r²SCAN relaxation in a fixed cell, 5 runs (8 atoms, 864 k-points, spin-polarised): from 30 s (3 steps) to 42 s (4 steps) on 16 vCPUs (AMD EPYC), summing to 3.0 min."]}}